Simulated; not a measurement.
{"formula": "KCaF3", "space_group": "Pnma", "property": "lattice thermal conductivity", "of": {"temperature_K": 300}, "method": {"name": "the phonons' Boltzmann equation with three-phonon, four-phonon and isotope scattering, and wave-like tunnelling between branches, on forces from r²SCAN", "program": "The DFT code, phono3py 4.13 and FourPhonon 1.3, with our own scripts for the force constants", "known_error": "In our tests near 300 K, some in PBEsol, crystals that were too anharmonic for this method or had imaginary modes came out at 0.3 to 4 times the measured value."}, "notes": ["The crystal is taken as perfectly ordered, and any mixing of its elements on one kind of site, as in a solid solution, would usually lower the conductivity, and greatly if their masses differ widely.", "An element's sites are numbered in the order in which the structure lists them.", "Wavevectors q are in the reciprocal axes of the conventional cell.", "The remaining notes are on the crystal's structure and ground state.", "The gap of a halide in r²SCAN is typically 25 to 35% too narrow, by our tests."], "caution": "Some of these results are doubtful; see the notes after them.", "values": {"conductivity_W_per_m_K": null}, "structure": {"cell": {"a": 6.227, "b": 8.697, "c": 6.113}, "sites": [["K", "4c", 0.0422, 0.25, 0.4891], ["Ca", "4a", 0, 0, 0], ["F", "4c", 0.4719, 0.25, 0.5831], ["F", "8d", 0.2096, 0.5443, 0.708]], "relaxed_in": "r²SCAN", "starting_structure": "a calculated one from the Materials Project"}, "ground_state": {"method": "r²SCAN", "program": "dft", "energy_above_hull_meV_per_atom": 1, "magnetic_order": "none"}, "notes_on_the_results": {"notes": ["The conductivity isn't settled, since at 300 K the calculated widths of its phonons are on average 12.0% of their frequencies, and we trust this perturbation theory only up to 8%. Without four-phonon scattering, whose calculated rates are unsure once they are so high, the mean width would be 4.9%. The fitted force constants give no imaginary phonon.", "The solution itself came to 1.49 W/(m K), as a mean over directions. That and the figures below may be far off, and count as no values. In our tests, crystals that were too anharmonic mostly came out at 0.4 to 0.9 times their measured conductivities, but CuI at 4 times. The force constants were fitted to the forces in 70 randomly displaced supercells, with Born charges found by perturbation theory with r²SCAN.", "By direction, the solution came to 1.43 W/(m K) along a, 1.51 along b and 1.54 along c.", "The heat capacity is 2.26 MJ/(m³ K). In displacements as large as classical thermal motion's, the cubic forces are 24% of the harmonic ones. The strongest bonds set that figure, which says little of a loosely held atom. Over all the modes, most of which carry little heat, the phonons' widths are on average 12.0% of their frequencies, and would be 4.9% without four-phonon scattering. Four-phonon collisions make 25% of the scattering of those that carry the heat.", "Half of the heat is carried by phonons below 198 cm⁻¹, and nine tenths below 325, in a spectrum that reaches 483. Half is carried by free paths of over 1.5 nm, in modes that hold 4.8% of the heat capacity. Half is carried by phonons that are faster than 2.6 km/s, and half by those that live longer than 0.47 ps. These medians follow whichever modes still carry the heat, so more scattering can raise them.", "By frequency, in steps of 50 cm⁻¹ from zero, the shares of the heat are 25, 9, 8, 8, 13, 18, 13 and 3%, with 3% above 400. By branch, counted from the lowest at each wavevector, the first 6 carry 14, 9, 7, 0, 0 and 0%, and the other 54 together 69%.", "These are the 8 modes with the largest shares of the heat on this mesh of 315 wavevectors, each with its number of equivalent wavevectors, its frequency, speed and lifetime, and their joint share: branch 1 at q = (1/7, 1/5, 1/9), ×8, 32 cm⁻¹, 2.5 km/s, 5.1 ps, 1.7%; branch 1 at q = (1/7, 0, 0), ×2, 22 cm⁻¹, 2.9 km/s, 11 ps, 1.7%; branch 3 at q = (0, 0, 1/9), ×2, 32 cm⁻¹, 5.1 km/s, 4.7 ps, 1.6%; branch 3 at q = (1/7, 0, 0), ×2, 42 cm⁻¹, 5.2 km/s, 3.0 ps, 1.5%; branch 1 at q = (0, 0, 1/9), ×2, 16 cm⁻¹, 2.6 km/s, 16 ps, 1.5%; branch 1 at q = (1/7, 0, 1/9), ×4, 25 cm⁻¹, 2.5 km/s, 7.9 ps, 1.5%; branch 2 at q = (0, 1/5, 0), ×2, 22 cm⁻¹, 2.8 km/s, 8.4 ps, 1.3%; branch 1 at q = (0, 1/5, 0), ×2, 20 cm⁻¹, 2.6 km/s, 9.1 ps, 1.2%. The modes nearest Γ also stand for the longer waves that the mesh misses, so their shares, and those of the lowest frequencies, depend on the mesh. The four-phonon rates are sampled at random, so the lifetime and share of a mode that is scattered mostly that way can be far off.", "It would be 30% higher without four-phonon scattering, 1% higher with one isotope of each element, and 1% lower by relaxation times, which treat every collision as resisting the flow. Tunnelling between modes gives 44% of it, or 0.66 W/(m K), which is left out of the shares of the heat above. Our own correction for the longest sound waves, which phono3py's mesh samples poorly, gives 4% of the conductivity. In grains of 100 nm, whose walls scatter every phonon, it is 1.45 W/(m K), or 97% as much. That includes 0.66 W/(m K) of tunnelling, which was calculated again with the walls' scattering added to the modes' widths. Of the heat in those grains, tunnelling aside, half is carried below 212 cm⁻¹ and nine tenths below 326, and the lowest three branches carry 27%. With tunnelling, the conductivity within such a grain is 1.38 W/(m K) along a, 1.47 along b and 1.50 along c. Tunnelling isn't calculated again for the mean values without four-phonon scattering and with one isotope of each element, but is held at 0.66 W/(m K).", "By the fitted force constants, the lowest optical mode at Γ is 62 cm⁻¹, with 89% of its kinetic energy on F (81% on F2) and 11% on K; and the lowest mode of the waves that double the cell, at q = (0, 1/2, 0), is 47 cm⁻¹, moving the atoms mostly along c, with 46% of its kinetic energy on F (36% on F2), 28% on K and 26% on Ca. A mode can be low because its atoms are heavy, so these shares needn't show which atom is held most loosely.", "At 300 K its phonons are strongly damped. Heat then also shifts their frequencies, which is left out, and can change the value by a third or more.", "A separate calculation of its harmonic spectrum, by frozen waves, found no imaginary mode at its own wavevectors.", "The remaining notes are on the crystal's structure and ground state.", "Learned potentials relaxed some other structures of this formula and put them higher, and DFT didn't calculate them, so one may still be lower."]}, "run_times": {"this_property": ["Drawing of randomly displaced supercells: 2 s on 4 vCPUs (AMD EPYC).", "r²SCAN single point, 52 runs: from 6 s (100 atoms, 2 k-points) to 20 s (100 atoms, 6 k-points) on 16 vCPUs (AMD EPYC), summing to 10 min.", "r²SCAN single point, 22 runs: from 17 s (80 atoms, 2 k-points) to 22 s (60 atoms, 4 k-points) on 4 vCPUs (AMD EPYC), summing to 7.5 min.", "r²SCAN DFPT permittivity and Born charges with their ground state (20 atoms, 36 k-points, further k-points of its own for the field's response): 13 s on 16 vCPUs (AMD EPYC).", "phono3py and FourPhonon, phonon Boltzmann transport with three-phonon scattering and randomly sampled four-phonon processes, after a fit of force constants to given forces (20 atoms, 315 three-phonon q-points): 6.0 min on 16 vCPUs (AMD EPYC).", "Together these used 4.8 vCPU-hours."]}}